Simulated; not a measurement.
{"formula": "RbCeAuS3", "space_group": "Cmcm", "property": "band gap", "method": {"name": "HSE06, without phonons or spin–orbit coupling, but for the values that name the coupling", "program": "dft", "known_error": "In our three tests on gaps that end in an empty f level, HSE06 without spin–orbit coupling lay 0 to 1.1 eV above the measured optical gap."}, "notes": ["The change that spin–orbit coupling makes to the gap is from HSE06 made self-consistent with it.", "Coordinates of k are in the reciprocal axes of the conventional cell.", "The remaining notes are on the crystal's structure and ground state.", "r²SCAN leaves the 4f electron of trivalent Ce at the Fermi level, which can make an insulator a metal. A partly filled 4f shell has several states in r²SCAN, and a calculation can end in one that is up to 0.1 eV per atom above the lowest."], "caution": "The crystal's structure or ground state is in some doubt; see the notes after the results.", "structure": {"cell": {"a": 4.107, "b": 14.385, "c": 10.437}, "sites": [["Rb", "4c", 0, 0.2591, 0.25], ["Ce", "4a", 0, 0, 0], ["Au", "4c", 0, 0.5515, 0.25], ["S", "4c", 0, 0.9398, 0.25], ["S", "8f", 0, 0.3749, 0.542]], "relaxed_in": "r²SCAN+rVV10", "starting_structure": "a calculated one from the Alexandria database"}, "values": {"band_gap_eV": 1.75, "gap_type": "indirect", "valence_top_at": "zone-boundary point k = (0, 1, 0)", "conduction_bottom_at": "zone-boundary point k = (0.5, 0.5, 0)", "least_direct_gap_eV": 1.91, "least_direct_gap_at": "zone-boundary point k = (0, 1, 0)", "band_gap_with_spin_orbit_eV": 1.6, "least_direct_gap_with_spin_orbit_eV": 1.73}, "ground_state": {"method": "r²SCAN+rVV10", "program": "dft", "energy_above_hull_meV_per_atom": 5, "band_gap_eV": 0.94, "band_gap_with_spin_orbit_eV": 0.79, "magnetic_order": "none"}, "notes_on_the_results": {"notes": ["The remaining notes are on the crystal's structure and ground state.", "Its Ce comes out tetravalent, with no moment, which is doubtful in a compound without N, O, F or Cl: in our tests Ce was trivalent in all 30 such compounds that had a gap and a measured structure, though most of their formulas ask for that. So the real crystal, if it exists, may have moments on Ce, and then a narrower gap or none, whatever the method's usual error."]}, "run_times": {"this_property": ["HSE06 single point with band energies, 2 runs (12 atoms): 16 s (12 k-points, bands at 1 k-point) and 5.4 min (81 k-points, bands at 6 k-points) on 16 vCPUs.", "HSE06+SOC single point with band energies (12 atoms, 12 k-points, bands at 1 k-point): 3.1 min on 16 vCPUs (AMD EPYC).", "Together these used 2.3 vCPU-hours."]}}